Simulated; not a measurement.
{"formula": "BaBi2B4O10", "space_group": "P2_1/c", "property": "effective masses", "method": {"name": "r²SCAN without spin–orbit coupling or phonons, as the bare bands' conductivity masses, averaged over each edge's carriers at 300 K", "program": "The DFT code and BoltzTraP2 26.3.1"}, "notes": ["A carrier's mass is the harmonic mean over directions.", "The distance to the next band is the least at one k-point, among the states within 0.1 eV of the edge.", "Spin–orbit coupling on its heavy atoms can change the masses markedly.", "Coordinates of k are in the reciprocal axes of the conventional cell.", "The remaining notes are on the crystal's structure and ground state.", "With spin–orbit coupling a gap in r²SCAN is usually too narrow, so it needn't be nearer the real one than the gap without."], "caution": "Some of these results are doubtful; see the notes after them.", "structure": {"cell": {"a": 10.173, "b": 6.392, "c": 12.491, "beta": 102.99}, "sites": [["Ba", "4e", 0.1276, 0.0936, 0.3765], ["Bi", "4e", 0.273, 0.6493, 0.6283], ["Bi", "4e", 0.4834, 0.178, 0.6169], ["B", "4e", 0.0063, 0.1094, 0.1048], ["B", "4e", 0.1971, 0.1292, 0.659], ["B", "4e", 0.2166, 0.5842, 0.3276], ["B", "4e", 0.3879, 0.2049, 0.8297], ["O", "4e", 0.0556, 0.5818, 0.6374], ["O", "4e", 0.0889, 0.2353, 0.5766], ["O", "4e", 0.1264, 0.6641, 0.3996], ["O", "4e", 0.1323, 0.0083, 0.73], ["O", "4e", 0.2733, 0.5024, 0.0966], ["O", "4e", 0.2874, 0.7272, 0.7982], ["O", "4e", 0.2889, 0.2124, 0.2257], ["O", "4e", 0.313, 0.0653, 0.8885], ["O", "4e", 0.4385, 0.124, 0.4054], ["O", "4e", 0.4959, 0.0965, 0.7901]], "relaxed_in": "r²SCAN", "starting_structure": "a calculated one from the Materials Project"}, "values": {"electron_mass_mₑ": 1.4, "electron_masses_by_direction_mₑ": {"at 3° from c": 1.0, "along b": 1.0, "at 3° from the normal to the bc plane": 5.5}, "electron_density_of_states_mass_mₑ": 2.5, "effective_density_of_conduction_states_at_300_K_per_cm3": 1e+20, "conduction_bottom_at": "near k = (0.5, 0.33, 0)", "distance_to_the_next_conduction_band_eV": 0.04, "hole_mass_mₑ": 3.8, "hole_masses_by_direction_mₑ": {"at 2° from c": 2.1, "along b": 5.1, "at 2° from the normal to the bc plane": 9.0}, "hole_density_of_states_mass_mₑ": 7.2, "effective_density_of_valence_states_at_300_K_per_cm3": 4.8e+20, "valence_top_at": "near k = (0.25, 0.13, 0)", "distance_to_the_next_valence_band_eV": 0.0}, "ground_state": {"method": "r²SCAN", "program": "dft", "energy_above_hull_meV_per_atom": 0, "magnetic_order": "none"}, "notes_on_the_results": {"notes": ["With spin–orbit coupling the valence top is at Γ, so the holes' masses may differ from these.", "The remaining notes are on the crystal's structure and ground state.", "The ground state's band edges weren't searched for again with spin–orbit coupling, so its gap with that may be too wide.", "Without spin–orbit coupling, a wide gap in r²SCAN of an oxide of Bi is typically within about 10% of the measured edge of absorption."], "on_the_method": {"known_error": "We have no test on bands as narrow as its holes', whose masses depend strongly on the functional, and whose real carriers often hop as small polarons."}}, "run_times": {"this_property": ["r²SCAN single point with band energies, 7 runs (68 atoms, 18 k-points): from 15 s (bands at 2 k-points) to 5.2 min (bands at 320 k-points) on 16 vCPUs (AMD EPYC), summing to 19 min.", "BoltzTraP2, band interpolation and Boltzmann transport (68 atoms, 12 bands, 677 irreducible k-points): 22 s on 4 vCPUs (AMD EPYC).", "Together these used 5.0 vCPU-hours."]}}